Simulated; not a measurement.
{"formula": "PdAu2Bi2", "space_group": "C2/m", "property": "Bader charges", "method": {"name": "r²SCAN, with Bader's analysis of the density", "program": "our DFT code", "known_error": "In our tests on over 100 crystals, our DFT code's and VASP's mean charges of an element differed by 0.01 e in the median, and by about 0.3 e at most, in perchlorates, where our DFT code's match a calculation with all the electrons."}, "notes": ["Sites are numbered by element in the order of the structure's list, and are given only where an element's atoms differ by 0.05 e or more.", "A Bader charge is not an oxidation state: in a salt it's usually smaller, and in an alloy it also counts how the atoms share the space.", "Our own script averages the atoms' charges, and gives any maximum of the density on a bond between two like atoms of a non-metal or metalloid to those atoms.", "Electrons between the atoms, as in an electride, count as an atom's unless the density has a maximum there.", "The values leave out spin–orbit coupling."], "values": {"mean_charges_e": {"Pd": -0.29, "Au": -0.45, "Bi": 0.59}, "charges_of_unlike_sites_e": {"Au1": -0.54, "Au2": -0.35, "Bi1": 0.55, "Bi2": 0.63}, "mean_basin_volumes_Å3": {"Pd": 18.0, "Au": 22.3, "Bi": 23.9}}, "structure": {"cell": {"a": 10.545, "b": 3.977, "c": 11.451, "beta": 113.06}, "sites": [["Pd", "4i", 0.2186, 0, 0.3058], ["Au", "4i", 0.0436, 0, 0.8973], ["Au", "4i", 0.1458, 0, 0.5201], ["Bi", "4i", 0.3064, 0, 0.88], ["Bi", "4i", 0.4971, 0, 0.324]], "relaxed_in": "r²SCAN", "starting_structure": "a calculated one from the Alexandria database"}, "ground_state": {"method": "r²SCAN", "program": "our DFT code", "energy_above_hull_meV_per_atom": 70, "magnetic_order": "none"}, "run_times": {"this_property": ["Our DFT code, r²SCAN single point with Bader charges (10 atoms, 432 k-points): 17 s on 16 vCPUs (AMD EPYC)."]}}